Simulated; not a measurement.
{"formula": "Pu3Pb", "space_group": "Pm-3m", "property": "optical response and colour of a metal", "method": {"name": "r²SCAN", "program": "dft", "known_error": "In our tests on 21 metals, its reflectance near 633 nm missed the measured one by 4 percentage points in the median, but by 19 to 28 in copper, TiN and AuAl₂, and in an earlier test by 38 in VN."}, "notes": ["The spectrum is that of independent particles, without local fields or spin–orbit coupling. The free electrons' damping isn't calculated, but taken as 0.1 eV. The transitions between bands are smeared by 0.1 eV, and their lifetimes, which would smooth peaks and dips, are left out.", "A reflectance is a flat surface's at normal incidence, and the colour is that of its mirror reflection in daylight. They and ε are means over polarisations. The film is free-standing and has that mean ε, and the sunlight is AM1.5G. The sphere is far smaller than the wavelength, and a value for a range is a mean over photon energy. The dip is the lowest clear local minimum from 390 to 750 nm, and its place is only rough.", "These are the figures of the magnetic order that is given, and can change much with that order. The plasma energy and colour can be far off if the moments are false. Correlation, which makes the electrons of a narrow f band heavier, is left out, so the real plasma energies are probably lower. r²SCAN misplaces the f levels of Pu, so the transitions from or to them are unreliable.", "The lowest plasmon is taken as the first energy at which ε₁ rises through zero with an ε₂ under 2, or under 5 if that zero is sharp. The strongest peak of energy loss can lie far higher. Over 8 eV ε₁ often grazes zero, so the plasmon can be many eV wide, and another zero could have counted. Its energy hasn't been tested against measurement.", "The remaining notes are on the crystal's structure and ground state.", "A partly filled 5f shell has several states in r²SCAN, and a calculation can end in one that is up to 0.1 eV per atom above the lowest, with another gap and another ranking of the magnetic orders. In our tests, r²SCAN's volumes for metals with moments on plutonium ran from 6% too small to 10% too large.", "The ground state's moments on plutonium are the spins alone, without the orbital moments that spin–orbit coupling brings. The real moments on plutonium, and their order, may be quite different, and in many such metals they vanish.", "DFT can miss strong correlation in the 5f bands of plutonium, so the real states at the Fermi level may be quite different.", "r²SCAN can give a metal moments that are too large, or that the real one lacks, and can choose the wrong order."], "caution": "The crystal's structure or ground state is in some doubt; see the notes after the results.", "values": {"unscreened_plasma_energy_of_free_electrons_eV": 2.4, "lowest_plasmon_eV": 11.65, "interband_onset_eV": null, "reflectance_percent": {"450 nm": 51, "550 nm": 59, "633 nm": 56, "650 nm": 56}, "permittivity_at_633_nm": {"ε1": 4.0, "ε2": 27}, "dip_in_reflectance": {"wavelength_nm": 460, "reflectance_percent": 50}, "interband_ε2": {"0.5 eV": 32, "0.75 eV": 29, "1 eV": 34, "1.25 eV": 30, "1.5 eV": 31, "2 eV": 27, "3 eV": 15, "5 eV": 8.7}, "colour_CIELAB": {"L*": 81, "a*": -3, "b*": 6, "C*": 7}, "sunlight_absorbed_by_an_opaque_piece_percent": 44, "daylight_through_a_10_nm_film_percent": 18, "absorption_of_a_small_sphere_in_water_um2_per_um3": {"400 to 700 nm": 14, "700 to 1350 nm": 3.8}, "mean_interband_ε2_from_800_to_2500_nm": 31}, "structure": {"cell": {"a": 4.816}, "sites": [["Pu", "3c", 0, 0.5, 0.5], ["Pb", "1a", 0, 0, 0]], "relaxed_in": "r²SCAN", "starting_structure": "a measured one from the Crystallography Open Database"}, "ground_state": {"method": "r²SCAN", "program": "dft", "energy_above_hull_meV_per_atom": 0, "magnetic_order": "ferromagnetic"}, "notes_on_the_results": {"notes": ["The mean ε₁ first rises through zero at 0.34 eV, but with an ε₂ of 42 that is too damped to count as a plasmon. The lowest zero that is sharp, or has little loss, is the plasmon at 11.65 eV.", "Up to 8 eV, the mean ε₂ of the transitions between bands has a local peak of 36 at 1.0 eV. It is already over 1 at 0.3 eV, the lowest energy that is looked at, so no onset is given. A clear window, in which it stays under 1 just above the plasmon, is looked for only where the plasmon lies under 5 eV.", "The absorption of a small sphere of it in water has no strong, clear peak between 0.5 and 5 eV, but rises to 61 μm² per μm³ by 5 eV. The sphere's plasmon needs ε₁ near −3.5 and a small ε₂.", "The remaining notes are on the crystal's structure and ground state.", "Its volume ends 5% larger than in the measured structure from which it began, which is beyond the usual error.", "Spin–orbit coupling takes the ground state's density of states at the Fermi level from 2.31 to 1.11 per eV per atom. So large a change may come from a sharp peak, and is then unreliable."]}, "run_times": {"this_property": ["r²SCAN single point with independent-particle optics (4 atoms, 2,048 k-points, 68 empty bands, spin-polarised): 6.2 min on 4 vCPUs (AMD EPYC)."]}}